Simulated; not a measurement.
{"formula": "Ni3IrGe2", "space_group": "Pmc2_1", "property": "plasma frequency and Fermi velocity", "method": {"name": "r²SCAN", "program": "The DFT code and BoltzTraP2 26.3.1", "known_error": "In our tests on 28 metals, its plasma frequencies missed the measured ones by 13% in the median and were mostly too high, most of all in the magnets Fe and FeSn, at 1.7 and 2.6 times the measured."}, "notes": ["BoltzTraP2 interpolated the bands from 585 irreducible k-points. The sums over the Fermi surface are at 300 K, without spin–orbit coupling. The plasma frequency is Drude's, unscreened. All electrons are taken to have one mean free path λ, which isn't calculated. Correlations that make electrons heavier are left out."], "structure": {"cell": {"a": 3.781, "b": 7.209, "c": 5.453}, "sites": [["Ni", "2a", 0, 0.0488, 0], ["Ni", "2a", 0, 0.3087, 0.3917], ["Ni", "2b", 0.5, 0.184, 0.7004], ["Ir", "2b", 0.5, 0.4439, 0.086], ["Ge", "2a", 0, 0.3585, 0.8151], ["Ge", "2b", 0.5, 0.1286, 0.2774]], "relaxed_in": "r²SCAN", "starting_structure": "a calculated one from the Alexandria database"}, "values": {"plasma_frequency_eV": 2.62, "rms_fermi_velocity_1e5_m_per_s": 3.33, "resistivity_times_mean_free_path_1e-16_ohm_m2": 25.0, "lowest_plasma_frequency_eV": 1.72, "highest_plasma_frequency_eV": 3.33, "resistivity_times_mean_free_path_along_best_axis_1e-16_ohm_m2": 15.6, "resistivity_times_mean_free_path_along_worst_axis_1e-16_ohm_m2": 55.1}, "ground_state": {"method": "r²SCAN", "program": "dft", "energy_above_hull_meV_per_atom": 32, "magnetic_order": "none"}, "notes_on_the_results": {"notes": ["The plasma frequency is 3.33 eV along a, 2.57 along c and 1.72 along b, with a root mean square of 2.62. On their own k-mesh, these sums have 0.29 states per eV and atom at the Fermi level.", "The resistivity times λ is 15.6 × 10⁻¹⁶ Ω m² along a, 26.7 along c and 55.1 along b, with a harmonic mean of 25.0."]}, "run_times": {"this_property": ["r²SCAN single point with band energies, 5 runs (12 atoms, 320 k-points): from 15 s (bands at 99 k-points) to 55 s (bands at 585 k-points) on 16 vCPUs (AMD EPYC), summing to 2.6 min.", "BoltzTraP2, band interpolation and Boltzmann transport, 3 runs (12 atoms, 6 bands): from 3 s (99 irreducible k-points) to 4 s (585 irreducible k-points) on 4 vCPUs (AMD EPYC), summing to 10 s.", "Together these used 43 vCPU-minutes."]}}